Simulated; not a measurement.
{"formula": "Ag3BiCd2O6", "space_group": "C2/m", "property": "doping limits", "method": {"name": "r²SCAN supercells of the charged native defects, at one k-point, corrected for their size, and set against HSE06's band edges", "program": "VASP 6.6.1, with our DFT code for the band edges and the permittivity, and pydefect 0.10.1 for the correction", "known_error": "Where two crystals' limits differed by 0.75 eV or more, the one with the lower value had reached the higher measured carrier density in 26 of 26 p-type pairs, mostly against three oxides, and 36 of 47 n-type ones, and in wide gaps the limits can be too hopeful by 0.7 eV or more."}, "notes": ["A limit is the Fermi level at which the first of these native defects costs nothing, and says nothing of whether a dopant dissolves or is shallow.", "The values leave out spin–orbit coupling.", "The remaining notes are on the crystal's structure and ground state.", "r²SCAN puts Cu's and Ag's filled d levels too high, so such a compound's gap is typically 0.8 to 1.5 eV too narrow, and can close."], "values": {"host_band_gap_eV": 0.75, "p_type_limit_above_valence_band_eV": 0.87, "n_type_limit_below_conduction_band_eV": -1.54, "growth_for_these_limits": "the one that needs the least gas"}, "structure": {"cell": {"a": 5.834, "b": 10.142, "c": 6.689, "beta": 107.87}, "sites": [["Ag", "2a", 0, 0, 0], ["Ag", "4g", 0, 0.3494, 0], ["Bi", "2d", 0, 0.5, 0.5], ["Cd", "4h", 0, 0.1669, 0.5], ["O", "4i", 0.1289, 0, 0.3252], ["O", "8j", 0.0926, 0.3454, 0.325]], "relaxed_in": "r²SCAN", "starting_structure": "a guess, made by putting other elements into another crystal's structure, and relaxing or resizing it with learned potentials"}, "ground_state": {"method": "r²SCAN", "program": "our DFT code", "energy_above_hull_meV_per_atom": 0, "magnetic_order": "none"}, "notes_on_the_results": {"notes": ["The limits are from vacancies of Ag, Bi, Cd and O; interstitial Ag, Bi, Cd and O; the antisites O on Ag, O on Cd, O on Bi, Ag on O, Cd on O, Cd on Ag, Bi on O, Bi on Ag, Bi on Cd, Ag on Cd, Ag on Bi and Cd on Bi. Net charges are in brackets, with any spin. With its electrons paired, each is taken at its usual charges, or, if it has none, at growing charges of both signs, up to one that is too great for it, and beyond 4 only as far as its ions' full charges lead. Unpaired electrons are tried where one of those states has a level for them. A listed state needn't be the defect's stable one anywhere in the gap, and at a high charge may include carriers that the host traps beside it. The supercell has 48 atoms, and its images lie 9.5 Å apart. There, at one mean-value k-point, away from Γ, VASP relaxed 136 defect structures with PBEsol, and then, with r²SCAN, each defect's best at each charge that it held. A relaxation stops, often at its first step in the second functional, once it is predicted to gain under 4 meV more in the first or 8 meV in the second, and that gain is counted. One that runs out of steps may have up to 50 meV left. The size correction (after Kumagai and Oba) uses a static permittivity of 7.0 to 9.0 by axis, from our DFT code's perturbation theory with r²SCAN. That functional gives this crystal next to no gap, so the permittivity is a rough one, from a coarse k-mesh that avoids the points of high symmetry, and with the response to a field in HSE06.", "Aligned by the mean electrostatic potential, HSE06's valence-band top lies 0.64 eV below r²SCAN's, and its conduction-band bottom 0.17 eV above r²SCAN's, whose bands overlap by 0.05 eV with the supercell's settings. Since its bands meet or nearly do, r²SCAN's edges needn't be the same states as HSE06's, so whatever rests on them is rough. The chemical potentials are bounded by the crystal's competing phases, calculated in our DFT code with r²SCAN at 0 K, and by O₂ at 1000 K and 1 bar, with free energies from CODATA and the NIST-JANAF tables. Any lower form of its own formula is ignored.", "p-type limit: 0.87 eV, counted from the valence-band top into the gap. With the Fermi level there, Bi on Cd (+) costs nothing. This is with chemical potentials, counted from the elements at 0 K, of 0.00 eV for Ag, −2.37 eV for Bi, −1.94 eV for Cd and −0.57 eV for O, in equilibrium with elemental Ag, solid CdO from the Materials Project and solid Bi₂CdO₄ from the Materials Project. By these energies the crystal can't form from O₂ at 1000 K and 1 bar (−1.10 eV for O), so the growth that needs the least of that gas is taken, whether or not it is the best. For p-type doping it is usually the worst.", "In that growth, with the Fermi level at the valence-band top, the formation energies, in the order in which the donors would pin it, are −0.87 eV for Bi on Cd (+), −0.01 eV for interstitial Ag (+), 0.12 eV for interstitial Bi (3+), 0.10 eV for Bi on Ag (2+), 0.96 eV for Bi on O (3+), 0.56 eV for Ag on O (+), 1.45 eV for Cd on O (2+), 3.14 eV for Bi on O (+) and 3.65 eV for O on Ag (+). For Bi on O (5+) there is only a rough estimate from PBEsol, by which it would pin the Fermi level later. Bi on Cd (+) has 6 O at 2.26 Å, where Cd had 6 O at 2.31 Å.", "n-type limit: −1.54 eV, counted from the conduction-band bottom into the gap, and so inside the band. Only with the Fermi level there would the Ag vacancy (−) cost nothing. This is in the same growth.", "In that growth, with the Fermi level at the conduction-band bottom, the formation energies, in the order in which the acceptors would pin it, are 1.54 eV for the Ag vacancy (−), 1.73 eV for Ag on Cd (−), 5.59 eV for O on Cd (2−), 3.39 eV for O on Ag (−), 4.48 eV for Cd on Bi (−), 7.66 eV for O on Bi (−) and 7.98 eV for the Bi vacancy (−, spin 1). Around the Ag vacancy (−), its 2 nearest O (at first 2.07 Å away) move about 0.05 Å inwards.", "The O vacancy (2+), the O vacancy (+), interstitial Cd (2+), interstitial Cd (+), interstitial Bi (5+), interstitial Bi (4+), O on Ag (3+), O on Ag (2+), O on Cd (2+), O on Cd (+), O on Bi (+), Ag on O (3+), Ag on O (2+), Cd on O (4+), Cd on O (3+), Cd on Ag (+), Bi on O (7+), Bi on O (6+), Bi on Ag (4+), Bi on Ag (3+), Bi on Cd (3+), Bi on Cd (2+) and the Cd vacancy (−) are left out, since each doesn't hold that charge here, and takes electrons from the valence band or from distant atoms. The Cd vacancy (2−), the Bi vacancy (5−), the Bi vacancy (3−), the Bi vacancy (2−), the Bi vacancy (4−), interstitial O (2−), interstitial O (−), O on Ag (3−), O on Ag (2−), O on Cd (4−), O on Cd (3−), O on Bi (3−), O on Bi (2−), Ag on O (−), Ag on Bi (4−), Ag on Bi (2−), Ag on Bi (3−), Ag on Bi (−), Cd on O (2−), Cd on O (−), Cd on Bi (3−), Cd on Bi (2−) and Bi on O (−) are left out, since each doesn't hold that charge here, and gives electrons to the conduction band or to distant atoms. Whether a defect holds a charge was tested only in PBEsol or r²SCAN, so a state that is left out might be held with the Fermi level between r²SCAN's band edge and HSE06's. The n-type limit lies beyond r²SCAN's own band edge, so such a state could pin the Fermi level sooner. A hole or an electron in a wide orbital that is made of a band's own states is taken to move with that band's edge from r²SCAN to HSE06. The formation energies above include that change, which is 1.28 eV for O on Ag (+), 0.64 eV for the Bi vacancy (−, spin 1), 0.33 eV for Ag on Cd (−) and 1.28 eV for Cd on Bi (−). Far inside a band, a charge state that wasn't calculated can form first. So may one that the defect doesn't hold at the band's edge. Such a limit can therefore be too hopeful, by up to about 1 eV."]}, "run_times": {"this_property": ["Our DFT code, r²SCAN single point (12 atoms, 48 k-points): 8 s on 4 vCPUs (AMD EPYC).", "Our DFT code, HSE06 single point with band energies, 2 runs (12 atoms, 100 k-points, bands at 5 k-points): 2.2 to 2.4 min each on 16 vCPUs (AMD EPYC).", "Our DFT code, HSE06 single point (12 atoms, 100 k-points): 90 s on 16 vCPUs (AMD EPYC).", "Our DFT code, r²SCAN single point with band energies (12 atoms, 100 k-points, bands at 4 k-points): 13 s on 4 vCPUs (AMD EPYC).", "Our DFT code, r²SCAN DFPT permittivity and Born charges with their ground state (12 atoms, 45 k-points): 2.7 min on 16 vCPUs (AMD EPYC).", "Our DFT code, HSE06 DFPT permittivity and Born charges with their ground state (12 atoms, 45 k-points): 27 min on 16 vCPUs (AMD EPYC).", "Our DFT code, r²SCAN DFPT Γ-point phonons with their ground state (12 atoms, 45 k-points): 15 min on 16 vCPUs (AMD EPYC).", "pydefect, finite-size charge corrections, 157 runs: 2 to 4 s each on 4 vCPUs, summing to 6.8 min.", "Its runs, timed or not, include those on the perfect crystal, and any on an element, but not those behind its hull of competing phases."]}}